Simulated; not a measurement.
{"formula": "LaZr4Zn5", "space_group": "P4/mmm", "property": "Bader charges", "method": {"name": "r²SCAN, with Bader's analysis of the density", "program": "our DFT code", "known_error": "In our tests on over 100 crystals, our DFT code's and VASP's mean charges of an element differed by 0.01 e in the median, and by about 0.3 e at most, in perchlorates, where our DFT code's match a calculation with all the electrons."}, "notes": ["Sites are numbered by element in the order of the structure's list, and are given only where an element's atoms differ by 0.05 e or more.", "A Bader charge is not an oxidation state: in a salt it's usually smaller, and in an alloy it also counts how the atoms share the space.", "Our own script averages the atoms' charges, and gives any maximum of the density on a bond between two like atoms of a non-metal or metalloid to those atoms.", "Electrons between the atoms, as in an electride, count as an atom's unless the density has a maximum there."], "caution": "The crystal's structure or ground state is in some doubt; see the notes after the results.", "values": {"mean_charges_e": {"La": 0.97, "Zr": 1.1, "Zn": -1.07}, "charges_of_unlike_sites_e": {"Zn1": -1.08, "Zn2": -1.1, "Zn3": -1.04}, "mean_basin_volumes_Å3": {"La": 24.5, "Zr": 17.1, "Zn": 20.8}}, "structure": {"cell": {"a": 3.379, "c": 17.258}, "sites": [["La", "1a", 0, 0, 0], ["Zr", "2g", 0, 0, 0.2154], ["Zr", "2g", 0, 0, 0.4053], ["Zn", "1d", 0.5, 0.5, 0.5], ["Zn", "2h", 0.5, 0.5, 0.1278], ["Zn", "2h", 0.5, 0.5, 0.3109]], "relaxed_in": "r²SCAN", "starting_structure": "a calculated one from the Alexandria database"}, "ground_state": {"method": "r²SCAN", "program": "our DFT code", "energy_above_hull_meV_per_atom": 28, "magnetic_order": "ferromagnetic", "kind_of_order_is_decided_in_this_method": false}, "notes_on_the_results": {"notes": ["The remaining notes are on the crystal's structure and ground state.", "The magnetic order is undecided, since the lowest states are too close to rank with confidence. DFT often gives a metal weak moments that the real one lacks, so this one's may not be real."]}, "run_times": {"this_property": ["Our DFT code, r²SCAN single point with Bader charges (10 atoms, 484 k-points, spin-polarised): 26 s on 16 vCPUs (AMD EPYC)."]}}